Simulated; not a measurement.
{"formula": "EuCuTeF", "space_group": "P4/nmm", "property": "orbital make-up of the electronic states", "method": {"name": "r²SCAN, with Löwdin's projections of the states", "program": "our DFT code", "known_error": "In our tests on 61 crystals, our DFT code and VASP agreed within 0.05 eV on a centre and 1 point on a share nine times in ten, but another choice of orbitals often changes a share by 10 to 60% of itself, and typically moves a centre by 0.1 eV, or by 0.3 for an early metal's d and 0.7 for a metal's p."}, "notes": ["Our DFT code projects the states on free atoms' orbitals, made orthogonal by Löwdin's method, and our own script averages over energy, so counts and shares are approximate.", "A shell's centre is the mean energy of the middle 80% of its filled states, over all its element's atoms, and its marks are the means around their 10% and 90% points. Its count includes its share of the bonds, so a formally empty shell has one too.", "What a shell has below the lowest energy that is counted, as in the 2s bands of N, O and F, is left out, so its count can be short.", "Energies are from the valence-band top, and states are counted down to −12 eV, or −17 for Te 5s. A shell may have gaps between its marks, so its centre is a mean and needn't be a level. Weight in a distant band can pull a mark far out, and the centre too.", "The shares of the highest filled and the lowest empty state are means over any states that are degenerate with them. Those within 0.3 eV can differ, since a flatter band nearby can outweigh that state.", "The d shell of Eu is wide enough to take in part of the neighbours' states, so its weight in the filled states can be too high.", "These states are calculated without spin–orbit coupling, which would split Eu 4f and Te 5p.", "The remaining notes are on the crystal's structure and ground state.", "r²SCAN can make the volume of a compound of divalent Eu 5% too small.", "r²SCAN puts europium's filled 4f states too high, so the real gap may be much wider than r²SCAN's.", "With spin–orbit coupling a gap in r²SCAN is usually too narrow, so it needn't be nearer the real one than the gap without.", "r²SCAN can choose the wrong magnetic order, or give one to a crystal that really has none."], "caution": "Some of these results are doubtful; see the notes after them.", "values": {"filled_shells": {"Eu 5d": {"electrons_per_atom": 0.9, "centre_eV": -5.17, "lower_mark_eV": -7.8, "upper_mark_eV": -1.5}, "Eu 4f": {"electrons_per_atom": 7.0, "centre_eV": -0.12, "lower_mark_eV": -0.2, "upper_mark_eV": 0.0}, "Cu 3d": {"electrons_per_atom": 9.8, "centre_eV": -3.25, "lower_mark_eV": -4.6, "upper_mark_eV": -2.1}, "Te 5s": {"electrons_per_atom": 1.7, "centre_eV": -12.64, "lower_mark_eV": -13.1, "upper_mark_eV": -10.3}, "Te 5p": {"electrons_per_atom": 4.7, "centre_eV": -4.19, "lower_mark_eV": -6.1, "upper_mark_eV": -1.7}, "F 2p": {"electrons_per_atom": 5.5, "centre_eV": -7.4, "lower_mark_eV": -7.9, "upper_mark_eV": -6.8}}, "shares_within_0.3_eV_of_the_valence_band_top_percent": {"Eu 4f": 98, "Eu 5d": 1, "Te 5p": 1}, "shares_within_0.3_eV_of_the_conduction_band_bottom_percent": {"Eu 5d": 41, "Eu 4f": 8, "Cu 3d": 4, "Te 5p": 2, "the rest": 44}, "shares_of_the_highest_filled_state_percent": {"Eu 4f": 92, "Te 5p": 5, "Cu 3d": 2, "Eu 5d": 1}, "shares_of_the_lowest_empty_state_percent": {"Eu 5d": 40, "Eu 4f": 16, "Cu 3d": 4, "the rest": 41}, "other_spins_edge_below_the_valence_band_top_eV": 0.88, "other_spins_edge_above_the_conduction_band_bottom_eV": 0.04, "top_and_bottom_have_opposite_spins": false}, "structure": {"origin_choice": 2, "cell": {"a": 4.205, "c": 9.148}, "sites": [["Eu", "2c", 0.25, 0.25, 0.3493], ["Cu", "2a", 0.75, 0.25, 0], ["Te", "2c", 0.25, 0.25, 0.8232], ["F", "2b", 0.75, 0.25, 0.5]], "relaxed_in": "r²SCAN", "starting_structure": "a calculated one from the Materials Project"}, "ground_state": {"method": "r²SCAN", "program": "our DFT code", "energy_above_hull_meV_per_atom": 37, "magnetic_order": "ferromagnetic", "kind_of_order_is_decided_in_this_method": false}, "notes_on_the_results": {"notes": ["The rest of the states lies in shells that aren't named, such as most elements' outer s, or in no orbital, as between the atoms. At the conduction-band bottom it is so large that the named shells are a poor description. Most metals' empty p shells aren't projected on, so their neighbours' counts and shares take in part of that weight.", "The remaining notes are on the crystal's structure and ground state.", "Going by its formulas, the lowest mixture of competing phases holds more trivalent Eu than the crystal does. r²SCAN binds that ion too weakly, and so puts the crystal too low against that mixture.", "The magnetic order is undecided, since the lowest states are too close to rank with confidence.", "The gap depends on the order: in r²SCAN and on the same k-points, another state, with opposed spins and no net moment, has a gap that is 0.06 eV wider."]}, "run_times": {"this_property": ["Our DFT code, r²SCAN single point with density of states (8 atoms, 196 k-points, 1,014-point k-mesh for the density of states, spin-polarised): 30 s on 16 vCPUs (AMD EPYC)."]}}